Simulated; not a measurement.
{"formula": "CuAuS", "space_group": "Cmcm", "property": "spin–orbit splittings at the band edges", "method": {"name": "r²SCAN with spin–orbit coupling", "program": "dft", "known_error": "In our tests on 11 semiconductors with no atom heavier than tellurium, r²SCAN's split-off energies were typically 5% under the measured ones (in Carrier and Wei, arXiv:cond-mat/0403409), while its gaps are usually too narrow, and its spin splittings have had only one test against measurement (Sakano et al., arXiv:1205.3005)."}, "notes": ["The bands, and so the gap, were made self-consistent with spin–orbit coupling, with no atom moved.", "The crystal has an inversion, which with time reversal keeps every level twofold, so no band's spins are split.", "Coordinates of k are in the reciprocal axes of the conventional cell.", "The remaining notes are on the crystal's structure and ground state.", "r²SCAN puts Cu's and Ag's filled d levels too high, so such a compound's gap is typically 0.6 to 1.1 eV too narrow, and can close."], "structure": {"cell": {"a": 4.121, "b": 8.576, "c": 6.991}, "sites": [["Cu", "4c", 0, 0.2377, 0.25], ["Au", "4a", 0, 0, 0], ["S", "4c", 0, 0.8218, 0.25]], "relaxed_in": "r²SCAN", "starting_structure": "a calculated one from the Alexandria database"}, "values": {"r²SCAN_gap_without_the_coupling_eV": 0.89, "r²SCAN_gap_with_the_coupling_eV": 0.85, "valence_top_at": "near k = (0.12, 0, 0.29)", "conduction_bottom_at": "near k = (0, 0.17, 0)", "valence_spin_splitting_meV": 0, "valence_spin_splitting_coefficient_α_eV_Å": 0, "conduction_spin_splitting_meV": 0, "conduction_spin_splitting_coefficient_α_eV_Å": 0}, "ground_state": {"method": "r²SCAN", "program": "dft", "energy_above_hull_meV_per_atom": 40, "magnetic_order": "none"}, "notes_on_the_results": {"notes": ["Without the coupling, neither edge is a threefold level that lies clear of the other bands, so no split-off energy is given."]}, "run_times": {"this_property": ["r²SCAN+SOC single point with band energies (6 atoms, 120 k-points, with a search for the band edges over many further k-points): 10 s on 16 vCPUs (AMD EPYC)."]}}